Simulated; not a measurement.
{"formula": "Ca5Ga2As6", "space_group": "Pbam", "property": "point defect", "of": {"defect": "Se on As's site", "site": ["As", "4h", 0.1561, 0.0976, 0.5]}, "method": {"name": "DD-RSH-CAM supercell at one k-point, with the atoms held where r²SCAN left them after a search in PBEsol, and corrected for its size", "program": "VASP 6.6.1, with our DFT code for the band gap and the permittivities, and pydefect 0.10.1 for the correction", "known_error": "Seventeen donors' levels were 0.19 eV from measured ones on average, but the six deeper than 0.1 eV were 0.4 off and the worst 1.7."}, "notes": ["Charges from +1 to −1 were calculated, in a supercell of 78 atoms whose images lie 11.4 Å apart. There, at one mean-value k-point, away from Γ, VASP relaxed 13 defect structures with PBEsol, and then, with r²SCAN, the best at each charge that the defect held. A relaxation stops, often at its first step in the second functional, once it is predicted to gain under 4 meV more in the first or 8 meV in the second, and that gain is counted. One that runs out of steps may have up to 50 meV left. The size correction (after Kumagai and Oba) uses a static permittivity of 15.6 to 19.2 by axis, from our DFT code's perturbation theory with r²SCAN. That functional gives this crystal a direct gap of only 0.39 eV, so the permittivity is a rough one, from a coarse k-mesh that avoids the points of high symmetry. Of three sites it is on the one that is lowest at a charge of +1, by 0.34 and 0.73 eV in PBEsol. Its other charges were started only there, and on another site its levels may differ.", "VASP then ran DD-RSH-CAM on four of the defect's structures and on the perfect cell, with the atoms held. Those are the states that were stable in r²SCAN or might become so, and the hybrid hasn't tested any other charge. The valence-band top is the perfect cell's highest level, moved by r²SCAN's step from its k-point to the true top, and the gap of 0.8 eV is DD-RSH-CAM's by our DFT code. DD-RSH-CAM's share of exact exchange falls from 100% at short range to 10% at long range, which is the inverse of the crystal's electronic permittivity, and is half way between at 0.4 Å.", "Only the nearest neighbours are listed, so longer bonds may be left out."], "caution": "Some of these results are doubtful; see the notes after them.", "structure": {"cell": {"a": 11.38, "b": 13.171, "c": 4.144}, "sites": [["Ca", "2a", 0, 0, 0], ["Ca", "4g", 0.0888, 0.2518, 0], ["Ca", "4g", 0.175, 0.5145, 0], ["Ga", "4h", 0.1723, 0.7121, 0.5], ["As", "4g", 0.1613, 0.8185, 0], ["As", "4h", 0.019, 0.407, 0.5], ["As", "4h", 0.1561, 0.0976, 0.5]], "relaxed_in": "r²SCAN", "starting_structure": "a measured one from the Crystallography Open Database"}, "values": {"host_band_gap_eV": 0.76, "stable_charges": [1, -1], "further_charges_may_be_stable": true, "transition_levels": [{"charges": "+1/-1", "above_valence_band_eV": 0.66, "below_conduction_band_eV": 0.09}]}, "ground_state": {"method": "r²SCAN", "program": "our DFT code", "energy_above_hull_meV_per_atom": 0, "magnetic_order": "none"}, "notes_on_the_results": {"notes": ["Those differ slightly, which adds to the error of any difference between the runs, and can by itself fail a check.", "As the Fermi level rises through the gap, the defect's charge goes from +1 to −1. (+1/−1) lies 0.66 eV above the valence-band top and 0.09 eV below the conduction-band bottom. It takes more than one electron at once, but there the charge 0 lies 0.03 eV higher, so near that a negative U isn't shown.", "Counting from the valence-band top, the study from r²SCAN's energies, in HSE06's gap of 0.7 eV, has (+1/0) at 0.52 eV; (0/−1) at 0.53 eV. That puts (+1/0) 0.18 eV and (0/−1) 0.18 eV below HSE06's conduction-band bottom.", "At a charge of +1, it has 1 Ga at 2.60 Å and 6 Ca at 3.04 to 3.09 Å, where As had 1 Ga at 2.47 Å and 6 Ca at 3.00 to 3.03 Å. At a charge of −1, it has 6 Ca at 2.98 to 3.06 Å and 1 Ga at 3.25 Å, where As had 1 Ga at 2.47 Å and 6 Ca at 3.00 to 3.03 Å, and one Ga atom has moved 0.7 Å away from the defect's site.", "The level (+1/−1) lies so near the conduction-band bottom that the charge −1 may not be stable.", "The remaining notes are on the crystal's structure and ground state.", "In r²SCAN, a gap as narrow as this crystal's is often half the real one, or less."]}, "run_times": {"this_property": ["Our DFT code, r²SCAN DFPT permittivity and Born charges with their ground state (26 atoms, 72 k-points, further k-points of its own for the field's response): 3.0 min on 16 vCPUs (Intel Xeon 6975P-C).", "Our DFT code, RPA@r²SCAN dielectric matrix at one q-point with its ground state (26 atoms, 2 k-points, 2,591 empty bands, 100 eV screening cutoff): 4.2 min on 16 vCPUs (AMD EPYC).", "Our DFT code, DD-RSH-CAM single point (26 atoms, 24 k-points): 5.9 min on 32 vCPUs (AMD EPYC).", "Our DFT code, DD-RSH-CAM's screened stand-in single point with band energies (26 atoms, 24 k-points, bands at 2 k-points): 7.1 min on 32 vCPUs (AMD EPYC).", "Our DFT code, r²SCAN single point (26 atoms, 20 k-points): 24 s on 4 vCPUs (AMD EPYC).", "Our DFT code, HSE06 single point with band energies (26 atoms, 24 k-points, bands at 2 k-points): 5.7 min on 32 vCPUs (AMD EPYC).", "Our DFT code, r²SCAN single point with band energies (26 atoms, 32 k-points, bands at 4 k-points): 29 s on 4 vCPUs (AMD EPYC).", "Our DFT code, r²SCAN DFPT permittivity and Born charges with their ground state (26 atoms, 12 k-points): 6.8 min on 16 vCPUs (AMD EPYC).", "Our DFT code, r²SCAN DFPT Γ-point phonons with their ground state (26 atoms, 12 k-points): 34 min on 16 vCPUs (AMD EPYC).", "pydefect, finite-size charge corrections, 20 runs: 2 to 3 s each on 4 vCPUs (AMD EPYC), summing to 50 s.", "Its runs, timed or not, include those on the perfect crystal, and the semilocal search for the defect's structures."]}}